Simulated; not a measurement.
{"material": "amorphous SiO₂/largely crystalline HfO₂ with an oxide layer of Li, at 10.9×10¹⁴ cations/cm²", "family": "thinner and thicker dipole layers between amorphous silica and largely crystalline hafnia", "design": {"dopant": "Li", "codopant": null, "share": 50, "cations": 12}, "added_cations_1e14_per_cm2": {"Li": 10.88}, "method": "Learned potentials made this structure. NEP89 quenched the two films, and PET-MAD relaxed them, and then, with every mass set to 25 u, melted the middle of the stack at 5000 K, held it at 3200 K for 4.5 ps, cooled it to 1400 K in 9 ps and then to 100 K, and relaxed it. r²SCAN at 500 eV (PAW, Γ point, dipole correction) then relaxed it for up to 12 steps, towards 0.12 eV/Å. Atoms tagged 0 stayed where the potentials put them, and those tagged 2 moved as one body. The undoped stacks' and crystalline oxides' values were calculated beforehand in the DFT code, with the same PAW files. A threshold shift is the vacuum step of a blank, which is the same stack with a layer of HfO₂, less this stack's. The blank's layer has as many cations as this one. What HSE06 adds to the blank is taken from a blank with eight. No cell was tested for whether bonds still join the silica to the hafnia.", "check_against_measurements": "At this dose the method failed its check. With La, Al and Y, mean shifts from the blank were 0.37 V off, where predicting no shift gives 0.29, though the three came out in the measured order. From the stack with no layer, which wasn't the check's zero, they were 0.20 V off. The measured values were interpolated or scaled from other doses, and the other elements and quantities are unchecked at this one. No measured shift was compared for Li.", "limits": "There is no silicon channel, gate metal or fixed charge, and the layer was put at the interface by hand. The potentials have no explicit long-range electrostatics. PET-MAD's energies favour large dipoles more than r²SCAN's do, so it probably exaggerates differences between layers. The slab's free faces can set its gap. The melt's height is fixed by an assumed volume for each oxide, which the added thickness mostly repeats.", "note": "This is one small glass. Its step scatters from glass to glass by 0.6 to 1.2 V, depending on the layer, so only the mean of many is a prediction. A state's shares are as the DFT code divides it among the atoms, and another division would give other shares.", "zero_of_the_shifts": "The blank only adds HfO₂ to HfO₂, which should shift nothing, yet its vacuum step lies 0.41 ± 0.05 V from that of the stack with no layer, for an unknown cause. So the zero of these shifts is unsure by about that much, and those from the blank were mostly more negative than the measured ones.", "threshold_shift_of_all_cells_V": {"mean": -1.073, "standard_error": 0.085, "cells": 125, "mean_from_the_stack_with_no_layer": -0.671}, "r2SCAN": {"vacuum_step_hafnia_less_silica_eV": -1.702, "slab_gap_eV": 3.109, "highest_filled_state_shares": {"O": 0.94, "Si": 0.04, "Hf": 0.0, "Li": 0.02}, "lowest_empty_state_shares": {"O": 0.39, "Si": 0.0, "Hf": 0.6, "Li": 0.0}, "threshold_shift_V": 0.349, "largest_force_left_eV_per_angstrom": 0.091, "dopants": {"Li": {"effective_coordination_number": 2.74, "oxygen_bond_angstrom": 1.935, "share_of_its_oxygens_on_Si": 0.71, "share_of_its_oxygens_on_Hf": 0.42}}, "Si_O_Si_bridges": 40, "oxygens_on_one_Si": 16, "O_O_bonds": 0}, "structure_from_the_learned_potentials": {"cell_angstrom": [10.5, 10.5, 28.0], "elements": "O O O O Si Si O Si Si Si Si O O Si O O O O Si O O O Si O O O Si Si O Si Si Si Si O O O O Si O O O Si O Si O O O O Si O O O O O O Si Si O Si O O O O O Si O O O O Si O O Hf O O O O O O O O O O O O O O Hf O Hf O Hf O O Hf O O O O O Hf Hf O Hf O O O O O Hf O Hf Hf Hf O Hf O Hf O Hf O O O O O O Hf Hf Hf O Hf O O O Hf Hf Hf O O O O Hf Hf O Li Li Li Li Li O Li Li O Li O Li O O Li Li O Li", "tags": "111001101011111101001001001001000101011101111011100000110100111010100101112111121122211222112212121121212222222112221212121211122212112121121112111111111111111111", "positions_angstrom": [[1.069, 4.497, 11.068], [8.544, 10.236, 11.733], [9.246, 0.822, 14.168], [1.158, 9.436, 7.332], [10.282, 9.322, 8.139], [8.909, 8.03, 15.382], [10.334, 1.716, 11.91], [3.871, 9.848, 6.646], [9.036, 1.064, 12.529], [7.702, 5.45, 6.598], [3.148, 0.587, 9.225], [3.545, 4.044, 11.809], [0.793, 6.889, 9.825], [9.082, 8.896, 10.91], [4.794, 0.146, 12.968], [8.697, 4.591, 12.431], [6.388, 6.367, 6.399], [6.549, 9.934, 8.512], [8.786, 3.986, 8.991], [4.925, 8.612, 6.476], [10.325, 4.389, 9.0], [4.45, 1.598, 8.968], [5.206, 7.167, 7.16], [3.392, 8.542, 12.153], [5.641, 7.363, 8.724], [8.546, 9.056, 5.558], [3.778, 7.054, 12.591], [4.771, 2.083, 7.455], [7.656, 3.997, 5.864], [0.974, 5.374, 9.669], [1.164, 9.407, 5.72], [3.706, 4.853, 8.055], [9.131, 0.048, 5.962], [4.704, 4.729, 9.415], [3.899, 6.18, 7.119], [8.037, 3.325, 10.203], [9.299, 10.493, 7.591], [7.68, 3.594, 11.788], [7.57, 8.98, 15.252], [6.14, 7.588, 17.178], [9.624, 7.906, 7.678], [6.377, 8.698, 9.462], [2.345, 6.296, 12.433], [9.767, 0.262, 15.576], [4.861, 6.282, 11.661], [0.422, 7.996, 5.312], [1.4, 4.104, 13.575], [6.071, 3.93, 11.67], [4.813, 4.758, 11.048], [3.931, 3.467, 7.223], [6.352, 2.299, 7.322], [4.395, 0.877, 6.412], [0.125, 0.099, 5.255], [2.744, 9.601, 5.462], [7.709, 2.064, 12.391], [2.109, 4.671, 12.284], [9.46, 7.758, 6.042], [7.813, 8.228, 10.136], [7.792, 2.586, 6.669], [8.871, 6.288, 5.822], [6.18, 1.96, 14.596], [5.663, 0.345, 16.768], [9.774, 7.936, 11.943], [8.246, 1.367, 5.679], [4.332, 9.803, 11.686], [8.867, 2.793, 7.88], [1.748, 1.306, 9.026], [2.251, 5.004, 8.754], [7.91, 5.144, 8.204], [3.092, 7.383, 15.355], [3.472, 9.816, 8.234], [10.207, 9.515, 9.772], [2.005, 2.434, 17.237], [1.996, 6.169, 15.352], [1.393, 9.384, 22.742], [10.131, 9.164, 15.499], [9.238, 6.745, 14.558], [8.501, 4.302, 17.16], [5.704, 5.799, 18.92], [6.635, 5.886, 22.745], [3.068, 9.177, 18.898], [3.256, 4.149, 17.113], [1.707, 7.634, 20.926], [9.45, 9.389, 22.693], [9.447, 5.894, 22.7], [8.649, 0.476, 16.798], [0.398, 2.216, 18.581], [5.488, 0.637, 22.314], [4.237, 4.144, 20.732], [8.079, 5.89, 21.223], [5.633, 9.369, 18.875], [4.605, 7.576, 18.634], [4.237, 0.637, 20.727], [6.963, 4.139, 20.929], [7.166, 5.805, 17.475], [6.962, 0.638, 20.929], [3.141, 5.895, 19.095], [4.193, 5.896, 22.69], [8.35, 6.024, 19.107], [0.765, 4.107, 16.961], [5.491, 4.138, 22.317], [4.486, 0.511, 18.637], [6.961, 7.638, 20.932], [4.551, 4.118, 18.64], [1.71, 0.637, 20.925], [9.49, 0.638, 20.739], [9.449, 2.388, 22.694], [6.636, 9.388, 22.745], [1.708, 4.14, 20.92], [2.825, 9.386, 21.209], [4.194, 9.389, 22.682], [9.553, 0.72, 18.673], [1.756, 9.498, 17.182], [0.245, 0.636, 22.32], [9.489, 4.14, 20.74], [5.487, 7.637, 22.318], [2.612, 8.937, 15.358], [0.245, 4.137, 22.321], [5.496, 2.29, 18.359], [0.243, 7.635, 22.324], [0.296, 9.616, 18.619], [1.392, 5.883, 22.743], [8.287, 9.414, 18.989], [1.392, 2.39, 22.736], [5.9, 4.223, 16.874], [3.004, 0.603, 17.309], [5.173, 2.344, 16.077], [2.828, 5.888, 21.212], [8.077, 9.388, 21.221], [4.195, 2.389, 22.681], [9.816, 4.046, 18.57], [6.636, 2.388, 22.741], [3.287, 2.282, 15.419], [3.61, 7.148, 16.901], [8.079, 2.388, 21.22], [9.883, 7.63, 18.669], [2.826, 2.389, 21.207], [3.055, 2.47, 19.061], [8.387, 2.385, 19.12], [9.49, 7.635, 20.739], [0.358, 5.793, 18.878], [1.885, 5.78, 17.454], [7.032, 9.402, 17.265], [4.237, 7.636, 20.729], [6.733, 1.065, 9.093], [0.306, 5.597, 14.57], [1.002, 7.599, 11.452], [8.923, 6.469, 12.723], [6.395, 10.488, 14.298], [0.998, 7.615, 17.385], [0.784, 0.789, 10.614], [7.308, 2.896, 17.733], [5.495, 9.16, 10.79], [0.641, 2.563, 8.364], [0.669, 0.802, 16.272], [3.372, 0.383, 14.365], [3.259, 0.158, 10.785], [4.179, 7.076, 14.172], [2.601, 4.104, 14.97], [10.389, 3.538, 12.41], [8.684, 7.531, 17.0], [5.692, 1.901, 12.844]]}, "structure_after_r2SCAN": {"cell_angstrom": [10.5, 10.5, 28.0], "elements": "O O O O Si Si O Si Si Si Si O O Si O O O O Si O O O Si O O O Si Si O Si Si Si Si O O O O Si O O O Si O Si O O O O Si O O O O O O Si Si O Si O O O O O Si O O O O Si O O Hf O O O O O O O O O O O O O O Hf O Hf O Hf O O Hf O O O O O Hf Hf O Hf O O O O O Hf O Hf Hf Hf O Hf O Hf O Hf O O O O O O Hf Hf Hf O Hf O O O Hf Hf Hf O O O O Hf Hf O Li Li Li Li Li O Li Li O Li O Li O O Li Li O Li", "tags": "111001101011111101001001001001000101011101111011100000110100111010100101112111121122211222112212121121212222222112221212121211122212112121121112111111111111111111", "positions_angstrom": [[1.05, 4.411, 11.013], [8.444, 10.135, 11.689], [9.115, 0.608, 14.138], [1.158, 9.436, 7.332], [10.282, 9.322, 8.139], [8.765, 7.766, 15.352], [10.253, 1.582, 11.906], [3.871, 9.848, 6.646], [8.948, 0.935, 12.51], [7.702, 5.45, 6.598], [3.169, 0.565, 9.253], [3.53, 3.938, 11.751], [0.809, 6.883, 9.872], [9.064, 8.818, 10.894], [4.779, -0.033, 13.013], [8.702, 4.472, 12.448], [6.388, 6.367, 6.399], [6.55, 9.939, 8.629], [8.786, 3.986, 8.991], [4.925, 8.612, 6.476], [10.315, 4.423, 8.966], [4.45, 1.598, 8.968], [5.206, 7.167, 7.16], [3.346, 8.419, 12.175], [5.641, 7.363, 8.724], [8.546, 9.056, 5.558], [3.722, 6.922, 12.604], [4.771, 2.083, 7.455], [7.656, 3.997, 5.864], [0.97, 5.37, 9.665], [1.164, 9.407, 5.72], [3.706, 4.853, 8.055], [9.131, 0.048, 5.962], [4.709, 4.707, 9.402], [3.899, 6.18, 7.119], [8.05, 3.294, 10.198], [9.299, 10.493, 7.591], [7.664, 3.51, 11.779], [7.414, 8.696, 15.217], [5.974, 7.281, 17.148], [9.624, 7.906, 7.678], [6.388, 8.649, 9.5], [2.297, 6.156, 12.428], [9.603, 0.016, 15.542], [4.826, 6.187, 11.68], [0.422, 7.996, 5.312], [1.372, 3.896, 13.49], [6.066, 3.87, 11.652], [4.802, 4.684, 11.029], [3.931, 3.467, 7.223], [6.352, 2.299, 7.322], [4.395, 0.877, 6.412], [0.125, 0.099, 5.255], [2.744, 9.601, 5.462], [7.646, 1.973, 12.369], [2.086, 4.532, 12.235], [9.46, 7.758, 6.042], [7.827, 8.113, 10.109], [7.792, 2.586, 6.669], [8.871, 6.288, 5.822], [6.147, 1.727, 14.64], [5.484, 0.027, 16.733], [9.764, 7.893, 11.959], [8.246, 1.367, 5.679], [4.329, 9.656, 11.704], [8.867, 2.793, 7.88], [1.76, 1.281, 9.093], [2.251, 5.004, 8.754], [7.91, 5.144, 8.204], [2.942, 7.09, 15.343], [3.472, 9.816, 8.234], [10.186, 9.486, 9.778], [1.831, 2.126, 17.194], [1.855, 5.873, 15.319], [1.216, 9.063, 22.705], [9.973, 8.916, 15.485], [9.137, 6.512, 14.502], [8.322, 3.996, 17.13], [5.527, 5.487, 18.895], [6.458, 5.564, 22.708], [2.898, 8.862, 18.865], [3.078, 3.834, 17.055], [1.53, 7.312, 20.888], [9.273, 9.068, 22.655], [9.27, 5.572, 22.662], [8.48, 0.196, 16.762], [0.224, 1.9, 18.54], [5.311, 0.315, 22.276], [4.06, 3.822, 20.695], [7.902, 5.568, 21.186], [5.465, 9.06, 18.843], [4.44, 7.269, 18.606], [4.06, 0.315, 20.69], [6.786, 3.817, 20.892], [6.979, 5.495, 17.446], [6.785, 0.316, 20.892], [2.962, 5.567, 19.059], [4.016, 5.575, 22.653], [8.172, 5.721, 19.066], [0.585, 3.8, 16.937], [5.314, 3.816, 22.28], [4.309, 0.191, 18.595], [6.784, 7.316, 20.894], [4.363, 3.813, 18.599], [1.534, 0.315, 20.888], [9.313, 0.316, 20.702], [9.272, 2.066, 22.657], [6.459, 9.066, 22.708], [1.531, 3.819, 20.882], [2.648, 9.064, 21.172], [4.017, 9.067, 22.645], [9.378, 0.413, 18.641], [1.557, 9.206, 17.131], [0.068, 0.314, 22.283], [9.312, 3.819, 20.703], [5.31, 7.316, 22.28], [2.435, 8.63, 15.346], [0.068, 3.815, 22.283], [5.32, 1.974, 18.338], [0.066, 7.313, 22.286], [0.115, 9.312, 18.581], [1.215, 5.561, 22.706], [8.108, 9.103, 18.953], [1.215, 2.068, 22.699], [5.716, 3.92, 16.86], [2.814, 0.294, 17.289], [5.036, 2.038, 16.057], [2.651, 5.566, 21.174], [7.9, 9.066, 21.184], [4.018, 2.067, 22.644], [9.641, 3.736, 18.525], [6.459, 2.066, 22.704], [3.166, 1.951, 15.366], [3.449, 6.832, 16.885], [7.903, 2.066, 21.182], [9.715, 7.322, 18.632], [2.65, 2.068, 21.17], [2.874, 2.172, 19.025], [8.209, 2.07, 19.085], [9.313, 7.313, 20.702], [0.182, 5.484, 18.842], [1.706, 5.474, 17.417], [6.863, 9.094, 17.235], [4.06, 7.315, 20.692], [6.737, 1.087, 9.127], [0.168, 5.326, 14.482], [1.012, 7.57, 11.509], [8.897, 6.369, 12.656], [6.311, 10.225, 14.294], [0.827, 7.312, 17.356], [0.642, 0.693, 10.532], [7.141, 2.584, 17.696], [5.508, 8.983, 10.863], [0.806, 2.667, 8.397], [0.51, 0.538, 16.228], [3.26, 0.169, 14.336], [3.336, 0.072, 10.788], [4.084, 6.858, 14.195], [2.51, 3.806, 14.927], [10.366, 3.39, 12.343], [8.528, 7.241, 16.954], [5.705, 1.698, 12.869]]}, "run_times": ["melt and quench of 2 cells with the learned potential PET-MAD, 64 runs (162 atoms): 2,382 to 5,534 s each on 4 vCPUs (AMD EPYC, Intel Xeon).", "r²SCAN relaxation, 125 runs (162 atoms): 84 to 815 s each on 16 vCPUs (AMD EPYC, Intel Xeon).", "HSE06 single point, 4 runs (162 atoms): 413 to 590 s each on 16 vCPUs (AMD EPYC)."]}